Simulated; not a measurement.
{"formula": "Sr2BN2F", "space_group": "Pnma", "property": "elastic stiffness", "method": {"name": "r²SCAN, from the stresses under strains of about 1% with the atoms relaxed, at 0 K", "program": "dft", "known_error": "In our tests of r²SCAN on semiconductors and insulators without moments, the bulk modulus was typically 6% from the measured one (167 crystals), and the shear modulus 4%, mostly too high (57)."}, "notes": ["The constants are the independent ones, in Voigt's notation, with x along a and y in the plane of a and b.", "The first three moduli are a polycrystal's, as Hill's means of Reuss's and Voigt's bounds, and they give the sound speeds and the Debye temperature. The hydrostatic bulk modulus is a single crystal's, in the limit of zero pressure. The minimum conductivity is Cahill's estimate of what vibrations alone would carry in the same solid fully disordered, at high temperature, and isn't the crystal's.", "An elastically stable crystal can still have unstable vibrations.", "The remaining notes are on the crystal's structure and ground state.", "The gap in r²SCAN is typically 20 to 30% too narrow, by our tests."], "caution": "Some of these results are doubtful; see the notes after them.", "structure": {"cell": {"a": 9.865, "b": 3.908, "c": 10.197}, "sites": [["Sr", "4c", 0.0262, 0.25, 0.1616], ["Sr", "4c", 0.1767, 0.25, 0.5201], ["B", "4c", 0.2289, 0.25, 0.8276], ["N", "4c", 0.1472, 0.25, 0.9337], ["N", "4c", 0.3173, 0.25, 0.7293], ["F", "4c", 0.4538, 0.25, 0.1005]], "relaxed_in": "r²SCAN", "starting_structure": "a measured one from the Crystallography Open Database"}, "values": {"bulk_modulus_GPa": 72.7, "shear_modulus_GPa": 22.3, "young_modulus_GPa": 60.8, "poisson_ratio": 0.36, "elastically_stable": true, "elastic_constants_GPa": {"C11": 107, "C12": 52.1, "C13": 70.0, "C22": 120, "C23": 37.3, "C33": 110, "C44": 6.8, "C55": 39.1, "C66": 30.3}, "density_g_per_cm3": 3.94, "hydrostatic_bulk_modulus_GPa": 72.5, "bulk_modulus_bounds_GPa": [72.5, 72.9], "shear_modulus_bounds_GPa": [17.5, 27.1], "universal_anisotropy_index": 2.7, "bulk_over_shear_modulus": 3.26, "young_moduli_along_x_y_z_GPa": [55.3, 94.5, 64.6], "linear_compressibilities_along_x_y_z_per_TPa": [3.45, 5.25, 5.1], "longitudinal_sound_speed_km_per_s": 5.1, "transverse_sound_speed_km_per_s": 2.38, "mean_sound_speed_km_per_s": 2.68, "debye_temperature_K": 314, "minimum_lattice_thermal_conductivity_W_per_m_K": 0.85}, "measured": ["Measured on Sr2(BN2)F (orthorhombic): density 3.933 g/cm³ (X-ray density)."], "ground_state": {"method": "r²SCAN", "program": "dft", "energy_above_hull_meV_per_atom": 0, "magnetic_order": "none"}, "notes_on_the_results": {"notes": ["The crystal is so anisotropic that its polycrystal's shear modulus, and what follows from that, is only a rough guide."]}, "run_times": {"this_property": ["r²SCAN relaxation in a fixed cell for the elastic constants, 7 runs (24 atoms, 60 k-points): from 13 s (4 steps) to 24 s (6 steps) on 16 vCPUs (AMD EPYC), summing to 2.1 min."]}}